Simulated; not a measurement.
{"material": "LaZn₅ on 3C-SiC(110)", "family": "contacts to silicon carbide", "design": {"semiconductor": "3C-SiC", "face": "(110)", "contact": "LaZn5"}, "name": "LaZn₅ on 3C-SiC(110)", "semiconductor": "3C-SiC", "semiconductor_face": "(110)", "contact": "LaZn5", "contact_structure": "relaxed from COD 2233312", "contact_space_group": "P6/mmm", "spin": "none, so any magnetic order is left out", "terminating_element": null, "segregated_element": null, "method": "Periodic cells of alternating semiconductor and contact, each with two interfaces and its own orientation of the contact, which takes the strain. The learned potential PET-MAD chose each cell's endings and arrangement. Our DFT code then relaxed all but the semiconductor's middle in r²SCAN (PAW, 480 eV). A barrier joins r²SCAN's Fermi level to the bulk's HSE06 band edges through the electrostatic potential in that middle, with spin–orbit coupling in the valence edge. It and the interface energy are means of the cell's two interfaces. The interface energy is against the bulk semiconductor and the strained contact, whose strain energy is the learned potential's, at the chemical potentials given, which are in the middle of any range that is left free, and against the pure element for any added atoms. That with no reservoir has each cell at the potentials that favour it least, of those that the two crystals allow. A relaxation has settled once its forces are under 0.12 eV/Å and the next step promises under 0.03 eV, or once they are under 0.35 eV/Å and two steps have gained under 0.03 eV.", "check_against_measurements": {"summary": "This method failed its comparison with measurements on such contacts. Against 8 published barriers of cleanly laid or reacted contacts on bare 6H-SiC, it was 0.39 eV off (root mean square), and 0.18 eV too high on average. Seven more, on oxygen-covered 3C-SiC, were 0.71 eV too low. Over all 15, the difference between two contacts was 0.51 eV off, which is worse than the 0.41 eV of predicting none, and had the right sign in only 12 of 23 pairs that differ by 0.2 eV or more. Most compounds, and interface energies, are unchecked. The calculated gaps are 0.11 to 0.14 eV under the measured ones in Hara's thesis (Kyoto University). So these values are this method's, and aren't known to be a real contact's.", "properties": {}}, "notes": ["with one cell, the barrier is that of the arrangement found, and another search could give a different one", "every interface is clean and at 0 K; the search lets the outer 3 to 4 Å of each crystal mix, which for a reactive metal can take up most or all of the contact, as that may be only 11 Å thick", "the search is short and can miss the lowest arrangement, and the barriers have no image lowering or band bending", "the k-mesh is shifted to leave out the zone's centre, so states at a band's very edge aren't sampled; a negative barrier means that the Fermi level lies in the band, and its size is rough", "VASP supplied the band edges' small steps from the k-mesh to the true extrema, and the spin–orbit shift"], "electron_barrier_eV": 0.72, "hole_barrier_eV": 1.51, "hse06_band_gap_eV": 2.22, "interface_energy_J_per_m2": 2.0, "interface_energy_with_no_reservoir_J_per_m2": 2.26, "values_are": "means over the cells", "cells_without_a_result": 0, "barrier_standard_error_eV": 0.27, "barrier_standard_error_is": "from the 0.27 eV by which such a contact's cells usually scatter", "chemical_potentials_against_the_elements_eV": {"Si": -0.36, "C": -0.36, "La": -1.05, "Zn": -0.21}, "cells": [{"contact_face": "(20-21)", "contact_strains_percent": [7.0, -4.1], "area_angstrom2": 53.6, "formula": "C53La7Si55Zn30", "electron_barrier_eV": 0.72, "hole_barrier_eV": 1.51, "interface_energy_J_per_m2": 2.0, "rough_electron_barriers_at_the_semiconductors_upper_and_lower_faces_from_the_field_in_its_middle_eV": [0.63, 0.81], "k_mesh": [6, 4, 1], "largest_force_eV_per_angstrom": 0.096, "relaxation_settled": true, "thickest_mixed_layer_angstrom": 0.0, "contact_atoms": 37, "contact_atoms_over_3.6_angstrom_from_the_semiconductors": 24, "structure_from_the_learned_potential": {"lattice_angstrom": [[3.079, 4.354, 0.0], [-9.236, 4.354, 0.0], [-2.907, 2.645, 34.169]], "species": ["Zn", "Zn", "Zn", "Zn", "La", "Zn", "Zn", "Zn", "Zn", "Zn", "La", "C", "C", "Si", "Si", "Si", "C", "Si", "Si", "C", "C", "C", "Si", "Si", "Si", "Si", "C", "C", "Si", "C", "C", "Si", "C", "Si", "C", "Si", "C", "C", "Si", "Si", "Si", "C", "Si", "C", "Si", "C", "Si", "C", "Si", "C", "Si", "C", "Si", "C", "Si", "C", "Si", "C", "Si", "C", "Si", "C", "Si", "C", "Si", "C", "Si", "C", "Si", "C", "Si", "C", "Si", "C", "Si", "C", "Si", "C", "Si", "C", "Si", "C", "Si", "C", "Si", "C", "Si", "C", "Si", "C", "Si", "C", "Si", "C", "Si", "C", "Si", "C", "Si", "C", "Si", "C", "Si", "C", "C", "Si", "C", "C", "Si", "Si", "Si", "C", "Si", "C", "Si", "C", "Si", "C", "Si", "La", "Zn", "Zn", "Zn", "Zn", "Zn", "La", "Zn", "Zn", "Zn", "Zn", "Zn", "La", "Zn", "Zn", "Zn", "Zn", "Zn", "La", "Zn", "Zn", "Zn", "Zn", "Zn", "La", "Zn"], "cartesian_positions_angstrom": [[-6.304, 6.075, -15.732], [-7.818, 3.914, -15.614], [-1.744, 3.844, -15.553], [0.492, 2.252, -15.412], [-4.713, 2.997, -14.3], [2.446, 3.712, -14.117], [-0.021, 4.397, -13.771], [-1.365, 1.891, -13.787], [-4.817, 6.334, -13.727], [-2.508, 4.72, -13.032], [-7.669, 5.409, -12.518], [-3.097, 3.32, -11.596], [-6.171, 3.369, -11.563], [-4.663, 2.256, -11.478], [-1.399, 2.436, -11.43], [-4.736, 6.812, -11.364], [-1.53, 0.994, -10.123], [-0.09, 4.266, -10.084], [-3.107, 4.397, -10.047], [-1.552, 5.46, -10.0], [-4.626, 5.503, -9.991], [-7.681, 5.463, -9.991], [-6.15, 4.415, -9.99], [-9.139, 4.331, -9.978], [-1.551, 2.136, -8.51], [1.536, 2.174, -8.501], [-3.075, 3.27, -8.507], [-0.017, 3.244, -8.49], [-4.614, 2.19, -8.461], [-6.143, 3.284, -8.458], [-6.158, 7.612, -8.446], [-4.604, 6.555, -8.433], [-1.552, 1.078, -6.946], [-0.01, 4.342, -6.946], [-1.538, 5.443, -6.933], [-3.072, 4.35, -6.94], [-7.698, 5.454, -6.926], [-4.606, 5.444, -6.919], [0.002, 0.008, -6.922], [-6.156, 4.369, -6.921], [-4.614, 6.535, -5.383], [-6.154, 3.269, -5.386], [-1.54, 6.53, -5.389], [-3.078, 3.264, -5.395], [-7.697, 6.533, -5.388], [-6.157, 7.622, -5.386], [-1.543, 2.173, -5.397], [-0.005, 3.264, -5.394], [-6.157, 4.354, -3.848], [-4.618, 5.442, -3.848], [-3.079, 4.354, -3.848], [-1.539, 5.442, -3.848], [-9.236, 4.354, -3.848], [-7.696, 5.442, -3.848], [0.0, 4.354, -3.848], [-1.539, 1.088, -3.848], [-4.618, 6.531, -2.309], [-6.157, 3.265, -2.309], [-4.618, 2.177, -2.309], [-3.079, 3.265, -2.309], [-7.696, 6.531, -2.309], [-6.157, 7.619, -2.309], [-1.539, 2.177, -2.309], [0.0, 3.265, -2.309], [-6.157, 4.354, -0.77], [-4.618, 5.442, -0.77], [-3.079, 4.354, -0.77], [-1.539, 5.442, -0.77], [-6.157, 8.708, -0.77], [-7.696, 5.442, -0.77], [0.0, 4.354, -0.77], [-1.539, 1.088, -0.77], [-4.618, 6.531, 0.77], [-6.157, 3.265, 0.77], [-4.618, 2.177, 0.77], [-3.079, 3.265, 0.77], [-7.696, 6.531, 0.77], [-6.157, 7.619, 0.77], [-1.539, 2.177, 0.77], [0.0, 3.265, 0.77], [-6.157, 4.354, 2.309], [-4.618, 5.442, 2.309], [-3.079, 4.354, 2.309], [-1.539, 5.442, 2.309], [-9.236, 4.354, 2.309], [-7.696, 5.442, 2.309], [0.0, 4.354, 2.309], [-1.539, 1.088, 2.309], [-4.618, 6.531, 3.848], [-6.157, 3.265, 3.848], [-4.618, 2.177, 3.848], [-3.079, 3.265, 3.848], [-7.696, 6.531, 3.848], [-6.157, 7.619, 3.848], [-1.539, 2.177, 3.848], [0.0, 3.265, 3.848], [-6.148, 4.355, 5.364], [-4.613, 5.441, 5.385], [-3.075, 4.353, 5.389], [-1.537, 5.444, 5.421], [-9.248, 4.365, 5.369], [-7.702, 5.423, 5.353], [0.007, 4.345, 5.42], [-1.542, 1.097, 5.417], [-6.147, 7.599, 6.857], [-7.621, 6.463, 6.882], [-6.192, 3.288, 6.901], [-3.081, 3.268, 6.935], [-4.616, 6.542, 6.93], [-4.65, 2.209, 6.969], [-1.553, 2.177, 6.988], [0.021, 3.205, 7.032], [-6.308, 4.534, 8.324], [-4.694, 5.462, 8.411], [-3.165, 4.424, 8.437], [-1.547, 1.072, 8.476], [-0.075, 4.496, 8.473], [-1.616, 5.514, 8.529], [2.807, 4.07, 8.497], [0.827, 1.99, 9.771], [-4.057, 2.698, 9.954], [-4.936, 5.673, 10.466], [-6.581, 3.413, 10.531], [-1.988, 0.958, 10.599], [-6.035, 7.945, 10.905], [-1.939, 4.513, 11.263], [-6.985, 5.27, 12.276], [-4.87, 3.572, 12.384], [1.247, 3.497, 12.621], [-0.31, 1.237, 12.652], [-2.835, 1.857, 12.807], [-4.811, 6.93, 13.469], [-0.808, 3.38, 14.077], [-1.723, 6.006, 14.441], [-3.288, 3.857, 14.431], [-7.891, 6.031, 14.605], [-5.809, 4.316, 14.831], [1.397, 5.036, 15.539], [-3.688, 5.842, 16.165], [-7.757, 4.103, 16.618], [-6.212, 6.28, 16.586], [-1.614, 4.027, 16.453], [0.539, 2.309, 16.984], [-4.65, 3.238, 17.474], [2.586, 3.911, 18.264]]}, "structure_relaxed_in_r2scan": {"lattice_angstrom": [[3.079, 4.354, 0.0], [-9.236, 4.354, 0.0], [-2.953, 2.519, 34.286]], "species": ["Zn", "Zn", "Zn", "Zn", "La", "Zn", "Zn", "Zn", "Zn", "Zn", "La", "C", "C", "Si", "Si", "Si", "C", "Si", "Si", "C", "C", "C", "Si", "Si", "Si", "Si", "C", "C", "Si", "C", "C", "Si", "C", "Si", "C", "Si", "C", "C", "Si", "Si", "Si", "C", "Si", "C", "Si", "C", "Si", "C", "Si", "C", "Si", "C", "Si", "C", "Si", "C", "Si", "C", "Si", "C", "Si", "C", "Si", "C", "Si", "C", "Si", "C", "Si", "C", "Si", "C", "Si", "C", "Si", "C", "Si", "C", "Si", "C", "Si", "C", "Si", "C", "Si", "C", "Si", "C", "Si", "C", "Si", "C", "Si", "C", "Si", "C", "Si", "C", "Si", "C", "Si", "C", "Si", "C", "C", "Si", "C", "C", "Si", "Si", "Si", "C", "Si", "C", "Si", "C", "Si", "C", "Si", "La", "Zn", "Zn", "Zn", "Zn", "Zn", "La", "Zn", "Zn", "Zn", "Zn", "Zn", "La", "Zn", "Zn", "Zn", "Zn", "Zn", "La", "Zn", "Zn", "Zn", "Zn", "Zn", "La", "Zn"], "cartesian_positions_angstrom": [[-6.23, 6.13, -15.794], [-7.723, 3.959, -15.671], [-1.719, 3.826, -15.601], [0.556, 2.219, -15.41], [-4.653, 3.033, -14.308], [2.558, 3.773, -14.206], [0.023, 4.388, -13.874], [-1.328, 1.873, -13.798], [-4.708, 6.384, -13.734], [-2.447, 4.749, -13.017], [-7.572, 5.496, -12.484], [-3.097, 3.314, -11.606], [-6.204, 3.383, -11.566], [-4.683, 2.278, -11.48], [-1.413, 2.412, -11.452], [-4.759, 6.795, -11.365], [-1.536, 0.993, -10.121], [-0.095, 4.279, -10.072], [-3.124, 4.396, -10.054], [-1.568, 5.464, -10.012], [-4.644, 5.499, -9.976], [-7.692, 5.455, -9.972], [-6.165, 4.407, -9.97], [-9.15, 4.319, -9.972], [-1.555, 2.131, -8.509], [1.528, 2.174, -8.49], [-3.083, 3.265, -8.512], [-0.025, 3.246, -8.485], [-4.624, 2.186, -8.464], [-6.152, 3.275, -8.449], [-6.166, 7.609, -8.432], [-4.618, 6.548, -8.425], [-1.554, 1.078, -6.944], [-0.013, 4.34, -6.942], [-1.541, 5.44, -6.933], [-3.076, 4.347, -6.942], [-7.705, 5.453, -6.92], [-4.614, 5.438, -6.913], [-0.003, 0.006, -6.919], [-6.165, 4.366, -6.917], [-4.617, 6.533, -5.381], [-6.158, 3.266, -5.384], [-1.542, 6.529, -5.39], [-3.081, 3.263, -5.396], [-7.7, 6.532, -5.387], [-6.159, 7.62, -5.383], [-1.545, 2.174, -5.396], [-0.007, 3.264, -5.392], [-6.157, 4.354, -3.848], [-4.618, 5.442, -3.848], [-3.079, 4.354, -3.848], [-1.539, 5.442, -3.848], [-9.236, 4.354, -3.848], [-7.696, 5.442, -3.848], [0.0, 4.354, -3.848], [-1.539, 1.088, -3.848], [-4.618, 6.531, -2.309], [-6.157, 3.265, -2.309], [-4.618, 2.177, -2.309], [-3.079, 3.265, -2.309], [-7.696, 6.531, -2.309], [-6.157, 7.619, -2.309], [-1.539, 2.177, -2.309], [0.0, 3.265, -2.309], [-6.157, 4.354, -0.77], [-4.618, 5.442, -0.77], [-3.079, 4.354, -0.77], [-1.539, 5.442, -0.77], [-6.157, 8.708, -0.77], [-7.696, 5.442, -0.77], [0.0, 4.354, -0.77], [-1.539, 1.088, -0.77], [-4.618, 6.531, 0.77], [-6.157, 3.265, 0.77], [-4.618, 2.177, 0.77], [-3.079, 3.265, 0.77], [-7.696, 6.531, 0.77], [-6.157, 7.619, 0.77], [-1.539, 2.177, 0.77], [0.0, 3.265, 0.77], [-6.157, 4.354, 2.309], [-4.618, 5.442, 2.309], [-3.079, 4.354, 2.309], [-1.539, 5.442, 2.309], [-9.236, 4.354, 2.309], [-7.696, 5.442, 2.309], [0.0, 4.354, 2.309], [-1.539, 1.088, 2.309], [-4.618, 6.531, 3.848], [-6.157, 3.265, 3.848], [-4.618, 2.177, 3.848], [-3.079, 3.265, 3.848], [-7.696, 6.531, 3.848], [-6.157, 7.619, 3.848], [-1.539, 2.177, 3.848], [0.0, 3.265, 3.848], [-6.145, 4.358, 5.359], [-4.611, 5.447, 5.38], [-3.077, 4.353, 5.392], [-1.537, 5.444, 5.423], [-9.239, 4.374, 5.37], [-7.693, 5.431, 5.352], [0.01, 4.347, 5.417], [-1.542, 1.097, 5.411], [-6.132, 7.626, 6.855], [-7.608, 6.487, 6.883], [-6.183, 3.298, 6.898], [-3.078, 3.268, 6.936], [-4.614, 6.564, 6.916], [-4.647, 2.206, 6.973], [-1.543, 2.172, 6.984], [0.019, 3.22, 6.997], [-6.307, 4.567, 8.295], [-4.692, 5.486, 8.393], [-3.178, 4.427, 8.438], [-1.531, 1.085, 8.491], [-0.057, 4.462, 8.49], [-1.615, 5.504, 8.542], [2.624, 3.895, 8.557], [0.739, 1.917, 9.777], [-4.159, 2.714, 9.925], [-5.033, 5.642, 10.453], [-6.656, 3.428, 10.496], [-2.083, 1.001, 10.586], [-6.097, 7.933, 10.954], [-1.968, 4.487, 11.239], [-7.048, 5.257, 12.295], [-4.919, 3.49, 12.386], [1.221, 3.481, 12.658], [-0.344, 1.238, 12.712], [-2.838, 1.808, 12.843], [-4.845, 6.908, 13.507], [-0.842, 3.393, 14.074], [-1.761, 5.971, 14.458], [-3.311, 3.808, 14.452], [-7.899, 6.014, 14.653], [-5.802, 4.269, 14.868], [1.415, 5.008, 15.613], [-3.712, 5.758, 16.202], [-7.776, 4.055, 16.636], [-6.199, 6.21, 16.635], [-1.608, 4.038, 16.502], [0.598, 2.256, 17.085], [-4.66, 3.126, 17.512], [2.594, 3.808, 18.347]]}}], "notes_on_the_results": {"notes": ["the search could add or remove atoms at the chemical potentials given, as if from a reservoir, and the interface energy includes what that gained; had the two crystals been their only source, with pure elements left over, the same cells would give 2.26 J/m², or less if those elements reacted in turn"]}, "run_times": ["structure search with the learned potential PET-MAD (145 atoms): 509 s on 16 vCPUs (AMD EPYC).", "r²SCAN relaxation in our DFT code (145 atoms): 311 s on 16 vCPUs (Intel Xeon).", "r²SCAN single point in our DFT code (145 atoms): 1,161 s on 16 vCPUs (Intel Xeon)."]}